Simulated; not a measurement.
{"formula": "PdP3", "space_group": "Im-3", "property": "electric field gradients and quadrupole couplings", "method": {"name": "r²SCAN", "program": "dft", "known_error": "In our tests on 74 crystals, 83 quadrupole couplings of various elements lay typically 10% from the measured ones, and within 25% four times in five, though small ones can be far off."}, "notes": ["The gradients are for atoms at rest. Vzz is the tensor's principal value of largest size."], "structure": {"cell": {"a": 8.181}, "sites": [["Pd", "8c", 0.25, 0.25, 0.25], ["P", "24g", 0, 0.1346, 0.3638]], "relaxed_in": "r²SCAN", "starting_structure": "a calculated one from the Materials Project"}, "values": {"sites": {"Pd": {"Vzz_1e21_V_per_m2": null}, "P": {"Vzz_1e21_V_per_m2": 4.43, "asymmetry": 0.54, "Vzz_axis": "along ⟨110⟩"}}}, "ground_state": {"method": "r²SCAN", "program": "dft", "energy_above_hull_meV_per_atom": 81, "magnetic_order": "none"}, "notes_on_the_results": {"notes": ["In 10²¹ V/m², Vzz comes out as −0.18 (asymmetry 0.00) at Pd. That isn't given as a value, since it's what is left of large parts that cancel, on which our codes have disagreed.", "By Löwdin's projections, P's p orbital along the axis of Vzz holds 0.98 electrons, and the two across it 1.22 each on average. These counts move charge from anions to cations, so they compare only between sites with like neighbours, and to about 0.03 electron. In our tests such counts followed large changes of a gradient, but not always those of about 10%."]}, "run_times": {"this_property": ["r²SCAN single point with electric field gradients (16 atoms, 9×9×9 k-mesh): 6 s on 16 vCPUs (AMD EPYC).", "r²SCAN single point with electric field gradients (16 atoms, 7×7×7 k-mesh): 6 s on 4 vCPUs (AMD EPYC).", "r²SCAN single point (16 atoms, 7×7×7 k-mesh): 12 s on 4 vCPUs (AMD EPYC).", "Together these used 2.8 vCPU-minutes."]}}